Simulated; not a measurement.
{"formula": "Rb4CaCe3S8", "space_group": "R-3m", "property": "magnetic ground state among collinear orders", "method": {"name": "r²SCAN+rVV10", "program": "dft", "known_error": "On compounds of Ce, Yb and the actinides in our tests, it told rightly whether a magnet has a net moment or is an antiferromagnet in 29 of 41, and gave moments to 30 of 43 that have no magnetic order. Its competing phases and elements may have used any of our builds. Put on one zero, their energies agreed within 0.13 meV per atom in nine of ten, but about one magnetic run in fifty ended in another state."}, "notes": ["The moments are spins alone, and a site's is that within a sphere whose radius is about 0.4 of its atom's shortest bond.", "The polarisation is averaged over about 0.1 eV.", "r²SCAN leaves the 4f electron of trivalent Ce at the Fermi level, which can make an insulator a metal. A partly filled 4f shell has several states in r²SCAN, and a calculation can end in one that is up to 0.1 eV per atom above the lowest.", "r²SCAN+rVV10 can give a metal moments that are too large, or that the real one lacks, and can choose the wrong order.", "The moment on Ce is the spin alone, without the orbital moment, which opposes the spin and is usually larger."], "caution": "Some of these results are doubtful; see the notes after them.", "structure": {"cell": {"a": 8.363, "c": 22.752}, "sites": [["Rb", "3a", 0, 0, 0], ["Rb", "9e", 0.5, 0, 0], ["Ca", "3b", 0, 0, 0.5], ["Ce", "9d", 0.5, 0, 0.5], ["S", "6c", 0, 0, 0.2328], ["S", "18h", 0.1635, 0.8365, 0.1014]], "relaxed_in": "r²SCAN+rVV10", "starting_structure": "a calculated one from the Alexandria database"}, "values": {"magnetic_order": "ferromagnetic", "kind_of_order_is_decided_in_this_method": false, "net_moment_μB_per_formula_unit": 2.0, "magnetisation_T": 0.051, "site_moments_μB": {"Ce": 0.71}, "spin_polarisation_at_fermi_level_percent": 100, "whole_band_gap_of_the_insulating_spin_eV": 2.73, "list_of_orders": [{"order": "spins opposed in none of the Ce–Ce pairs at 4.18 Å and all at 7.96 Å", "energy_meV_per_magnetic_atom": 0.0}, {"order": "parallel spins", "energy_meV_per_magnetic_atom": 0}, {"order": "spins opposed in 2/3 of the Ce–Ce pairs at 4.18 Å and 2/3 at 7.96 Å", "energy_meV_per_magnetic_atom": 2.5}, {"order": "spins opposed in 2/3 of the Ce–Ce pairs at 4.18 Å and 1/3 at 7.96 Å", "energy_meV_per_magnetic_atom": 2.6}]}, "ground_state": {"method": "r²SCAN+rVV10", "program": "dft", "energy_above_hull_meV_per_atom": 0}, "notes_on_the_results": {"notes": ["By their coarse meshes of k-points, the list's energies can be several meV off.", "The magnetic order is undecided, since the lowest states are too close to rank with confidence. One of them has opposed spins and no net moment, and the values are for another.", "This is the lowest state found from five collinear starts. The list's distances and energies, per Ce, are from rougher runs with fewer k-points, on the structure relaxed from parallel spins. With the full k-points, and relaxed only where that promised a gain, the best other state lies within 0.1 meV per Ce of it. The list leaves out the state without moments, which lies at +325.", "The ground state's Fermi level lies less than 0.1 eV above a gap of about 1.3 eV, with 2 electrons between them for every 16 atoms, and less than 0.1 eV below a gap of about 0.8 eV, with 1 hole between them for every 16 atoms. It is a half-metal, with its gap in the minority spin."]}}